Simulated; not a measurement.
{"formula": "AgPdF4", "space_group": "I4/mcm", "property": "optical response and colour of a metal", "method": {"name": "r²SCAN", "program": "dft", "known_error": "In our tests on 21 metals, its reflectance near 633 nm missed the measured one by 4 percentage points in the median, but by 19 to 28 in copper, TiN and AuAl₂, and in an earlier test by 38 in VN."}, "notes": ["The spectrum is that of independent particles, without local fields or spin–orbit coupling. The free electrons' damping isn't calculated, but taken as 0.1 eV. The transitions between bands are smeared by 0.1 eV, and their lifetimes, which would smooth peaks and dips, are left out.", "A reflectance is a flat surface's at normal incidence, and the colour is that of its mirror reflection in daylight. They and ε are means over polarisations. The film is free-standing and has that mean ε, and the sunlight is AM1.5G. The sphere is far smaller than the wavelength, and a value for a range is a mean over photon energy. The dip is the lowest clear local minimum from 390 to 750 nm, and its place is only rough.", "These are the figures of the magnetic order that is given, and can change much with that order. The plasma energy and colour can be far off if the moments are false.", "The lowest plasmon is taken as the first energy at which ε₁ rises through zero with an ε₂ under 2, or under 5 if that zero is sharp. The strongest peak of energy loss can lie far higher.", "The remaining notes are on the crystal's structure and ground state.", "Without a U, r²SCAN can turn an insulating oxide or halide with moments into a metal.", "r²SCAN can give a metal moments that are too large, or that the real one lacks, and can choose the wrong order."], "caution": "The crystal's structure or ground state is in some doubt; see the notes after the results.", "structure": {"cell": {"a": 5.407, "c": 11.031}, "sites": [["Ag", "4a", 0, 0, 0.25], ["Pd", "4d", 0, 0.5, 0], ["F", "16l", 0.1902, 0.6902, 0.1183]], "relaxed_in": "r²SCAN", "starting_structure": "a calculated one from the Open Quantum Materials Database"}, "values": {"unscreened_plasma_energy_of_free_electrons_eV": 0.73, "least_unscreened_plasma_energy_over_polarisations_eV": 0.6, "polarisation_of_plasmon_and_onset": "along c", "lowest_plasmon_eV": 2.78, "interband_onset_eV": null, "width_of_clear_window_above_plasmon_eV": 0.0, "reflectance_percent": {"450 nm": 9, "550 nm": 23, "633 nm": 19, "650 nm": 18}, "permittivity_at_633_nm": {"ε1": 4.5, "ε2": 3.7}, "dip_in_reflectance": {"wavelength_nm": 430, "reflectance_percent": 3}, "interband_ε2": {"0.5 eV": 5.8, "0.75 eV": 8.6, "1 eV": 7.2, "1.25 eV": 2.6, "1.5 eV": 3.3, "2 eV": 4.2, "3 eV": 0.47, "5 eV": 1.8}, "colour_CIELAB": {"L*": 54, "a*": -13, "b*": 20, "C*": 24}, "sunlight_absorbed_by_an_opaque_piece_percent": 79, "daylight_through_a_10_nm_film_percent": 64, "width_of_hyperbolic_range_eV": 0.0, "absorption_of_a_small_sphere_in_water_um2_per_um3": {"400 to 700 nm": 17, "700 to 1350 nm": 10}, "mean_interband_ε2_from_800_to_2500_nm": 5.4}, "ground_state": {"method": "r²SCAN", "program": "dft", "energy_above_hull_meV_per_atom": 55, "magnetic_order": "ferromagnetic", "kind_of_order_is_decided_in_this_method": false}, "notes_on_the_results": {"notes": ["The free electrons' plasma energy is 0.73 eV (0.6 across c and 0.9 along c). The plasmon is given for light polarised along c, where the crystal conducts best. That polarisation's ε₁ first rises through zero at 0.21 eV, but with an ε₂ of 13 that is too damped to count as a plasmon. The lowest zero that is sharp, or has little loss, is the plasmon at 2.78 eV. By axis, the lowest plasmons are: none under 8 eV (a zero at 0.16 eV is too damped) across c and 2.78 eV (a zero at 0.21 eV is too damped) along c.", "Up to 8 eV, the mean ε₂ of the transitions between bands has local peaks of 8.3 at 0.8 eV, 4.8 at 2.2 eV, 1.4 at 3.3 eV and 3.4 at 5.8 eV. For light polarised along c, the ε₂ of the transitions between bands is already over 1 at 0.3 eV, the lowest energy that is looked at, so no onset is given. But it falls under 1 higher up. Counting only energies below 5 eV, it stays there longest from 3.60 eV, and that stretch ends at 4.80 eV. It is over 1 at the plasmon, so no clear window, in which it would stay under 1, opens there.", "At 633 nm, by axis, ε is 3.2 + 2.8i across c and 7.2 + 5.4i along c. Depending on the polarisation, it reflects 15% across c and 28% along c, a contrast of 12 points by the unrounded values.", "Between 0.5 and 5 eV, a small sphere of it in water absorbs with its most prominent peak at 2.64 eV, where its cross-section for each volume is 41 μm² per μm³ and ε is −1.9 + 2.8i for the polarisation that absorbs most. The sphere's plasmon needs ε₁ near −3.5 and a small ε₂.", "From 6.64 eV to 6.97 eV, ε₁ is negative for one polarisation and positive for another, and that is the widest of several such stretches. But to count as hyperbolic it has to be larger in size than ε₂ in both, and no such range is 0.05 eV wide. Within that stretch it comes nearest at 6.84 eV, where ε is 1.7 + 1.5i across c and −0.62 + 2.3i along c.", "The remaining notes are on the crystal's structure and ground state.", "Another structure of this formula, one from Alexandria in space group P2_1/c, lies 44 meV per atom below the crystal.", "The magnetic order is undecided, since the lowest states are too close to rank with confidence."]}, "run_times": {"this_property": ["r²SCAN single point with independent-particle optics (12 atoms, 600 k-points, 127 bands, k·p interpolation between the k-points, spin-polarised): 48 s on 16 vCPUs (AMD EPYC)."]}}